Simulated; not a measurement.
{"title": "the dangling bond of (*Si)₃Si• taking F from COF₂, on Si(111), with one H on each top Si atom", "sort": "a dangling bond's halogenation", "process": "chemical etching, by neutral molecules or atoms in a vacuum, with no ions, light or solvent", "equation": "(*Si)₃Si• + COF₂(g) → (*Si)₃SiF + COF(g)", "notation": "A star marks an atom that is bound to the rest of the solid, a dot a dangling bond, and (g) one molecule or atom in the gas.", "surface": "Si(111), with one H on each top Si atom. On the reacting Si atom, H was taken off, which leaves a dangling bond.", "molecules": ["COF₂, carbonyl fluoride"], "series": [{"series": "A dangling bond takes a halogen from a molecule (the surface: Si(111), with one H on each top Si atom; the site: 1; the atom's end groups: none; the atom's bonds to the solid: 3)", "what_changes": "the etchant", "here": "COF₂"}, {"series": "A dangling bond takes a halogen from a molecule (the etchant: COF₂; the atom's end groups: none; the atom's bonds to the solid: 3)", "what_changes": "the surface and its site", "here": "Si(111), with one H on each top Si atom; site 1; (*Si)₃Si"}], "method": {"slab": "The slab was cut from the bulk crystal, with 3 bilayers and an H-capped back. The lowest bilayer and its H are held. For this record DFT relaxed all but the 27 held atoms of the slab's 71 (Si₅₄H₁₇), in a periodic cell of 11.53 by 11.53 Å at 120° (1.15 nm²) that is 25 Å high. The cell's sides and the held atoms' places were set beforehand, with our DFT code, another plane-wave PAW code.", "dft": "Plane-wave PAW DFT in VASP 6.6.1, with a cutoff of 500 eV, a 2×2 mesh of k-points shifted from Γ by 0.5 and 0.5 of a step, Gaussian smearing of 0.01 eV and a dipole correction. Each gas is one molecule in a box, at the same cutoff. The PAW datasets are VASP's C_GW_new, F_GW_new, H_GW, O_GW_new and Si, whose projectors are applied in real space on slabs. Structures were converged on r²SCAN+rVV10's own forces, to 0.03 eV/Å unless a doubt says otherwise, by our optimiser, in which a learned potential only chooses the next point. Each energy is then a single point from a fresh start, with its total moment held at a whole number. Where a closed shell on a slab had orbitals that polarise easily, or a narrow gap, a start with opposed moments was tried too, and a triplet if that won, if the gap was narrow or, in r²SCAN+rVV10, if one atom had filled and empty levels close together. A molecule with a small gap was tried at other total moments. Other methods began from r²SCAN+rVV10's moments, and on a slab kept an open shell's total. The lowest state is given, and that search can miss a lower one. The values in HSE06-D3(BJ), rev-vdW-DF2 and RPBE are such single points on r²SCAN+rVV10's structures, and not those methods' own minima or saddles. RPBE has no dispersion term, so can put a state that dispersion binds, as it does a large adsorbed molecule, far too high. Short launches in RPBE start each run, seed its spins, and print the charges of r²SCAN+rVV10's orbitals, which they then hold still. Their energies and forces, of which VASP can warn, aren't used. HSE06's exact exchange is on VASP's coarser grid (PRECFOCK = Fast), which by an estimate puts about 1% of such cases off by 0.02 to 0.05 eV, or over 10% of a small value.", "search": "Paths were searched with the potential PET-MAD (PET-MAD-S 1.6, learned from r²SCAN without spin), with D3(BJ) added. From 1 choice of reacting atoms it relaxed 112 poses with the bonds half made, tried to climb from 17 of them to saddles, and drove the bonds from 10 other starts, and found 15 paths, repeats included. 3 of the lowest paths were then tried in DFT. The record gives one that runs downhill from the gas if there is one, and otherwise the lowest, preferring those without side reactions. Each saddle has a negative curvature in DFT, and was followed down on both sides. A lower path, or another reaction altogether, may exist. Any barrier between the gas and the path's start wasn't searched for in DFT. Beside those counts, a second search from 40 new starts, with another learned potential, offered DFT one further path. The lowest product was also sought by a second search, from new starts.", "clusters": "A value “on a cluster” is the slab's in HSE06-D3(BJ), plus the named method's less HSE06-D3(BJ)'s on CH9F2OSi4, which is cut from each structure around the reacting atoms, with H on its 9 cut bonds. A gas is its own cluster. Those runs are PySCF's, all-electron and scalar-relativistic (X2C), with density fitting and no counterpoise correction. The functionals are in x2c-TZVPPall with added diffuse functions, and the VV10 and rVV10 terms are evaluated on densities that were converged without them. CCSD(T) is on restricted Hartree–Fock orbitals in x2c-TZVPPall, with a frozen core, and without the empty natural orbitals that MP2 and HSE06 hardly fill. MP2 adds those orbitals and the step to x2c-QZVPPall with diffuse functions, without extrapolating. Whatever the cluster leaves out, such as most of a molecule's binding by dispersion, stays the hybrid's. As a test of the cut, the change from r²SCAN+rVV10 to HSE06-D3(BJ) in the barrier differs by 0.07 eV between cluster and slab, or 7% of that value. In six steps of deposition, ωB97M-V's values on a cluster lay a mean 0.07 eV (6%) from its values on the whole slab in our DFT code, mostly binding more, and 0.19 eV (25%) for one adsorption.", "zero_point_terms": "They are harmonic, from the vibrations of 8 atoms at and around the reacting bonds, with all the others held. DFT's are from central differences of 0.03 Å, which soften the turning of an X–H, so that a free H₂'s or HF's reads up to about 200i cm⁻¹. "}, "known_errors": ["For five abstractions of H from silanes and germane by H or Br atoms in the gas, whose measured activation energies are 0.03 to 0.22 eV, r²SCAN+rVV10 and HSE06-D3(BJ) gave no barrier, and CCSD(T) on r²SCAN+rVV10's paths was 67% too low, so all missed our mark. These checks, and any counts of repeated searches, are from calculations in our DFT code, another code. The quickest 26 of 28 steps that were searched afresh in both codes had the same sort of outcome, though in one a search found only a part of the path. Their r²SCAN+rVV10 barriers and other energies differed by a mean 0.018 eV (under 2%), and by at most 0.05 eV but for two reaction energies (0.13 and 0.28 eV), whose searches probably found different products. The other 2 weren't compared.", "In a random 44 steps with a whole barrier, a harder search from another seed moved that by a mean 0.04 eV (3%), and lowered no highest saddle by over 0.05 eV, but in two it found only a barrier 0.3 or 0.5 eV (5 or 48%) higher. Of eight with a partial or stray path, it lowered one by 1.05 eV (75% of those barriers' mean). Of 11 with no barrier, it gave a saddle in one. ", "Energies are electronic ones, extrapolated to no smearing, with no zero-point, thermal or entropy terms and no spin–orbit coupling. They hold for this slab and coverage, and the slab's size wasn't varied for this case."], "doubts": ["Semilocal DFT spreads an unpaired electron too widely, which usually lowers a radical's barriers, and can remove them.", "Some of these results are doubtful; see the notes after them."], "reacting_bonds": {"mechanism_searched": "The reacting Si atom takes F from the molecule, whose rest leaves as a radical.", "site_and_mechanism": "directly", "bonds_to_form": ["Si46–F74"], "bonds_to_break": ["F74–C72"]}, "outcome": "One saddle was found on the path.", "values": [{"quantity": "barrier", "definition": "The energy of the saddle less that of the path's start.", "eV": {"r²SCAN+rVV10": 1.07, "CCSD(T) on a cluster": null, "HSE06-D3(BJ)": 1.37, "rev-vdW-DF2": 0.87, "RPBE": 1.01, "ωB97M-V on a cluster": 1.46}, "agreement": "The slab's 3 methods with dispersion span 0.50 eV, or 47% of r²SCAN+rVV10's value.", "zero_point_term_to_add_eV": {"r²SCAN+rVV10": -0.08}}, {"quantity": "saddle's energy from the gas", "definition": "The energy of the saddle less that of the reactants apart. It's negative where the saddle lies below the gas's level.", "eV": {"r²SCAN+rVV10": 0.87, "CCSD(T) on a cluster": null, "HSE06-D3(BJ)": 1.18, "rev-vdW-DF2": 0.68, "RPBE": 1.09, "ωB97M-V on a cluster": 1.29}, "agreement": "The slab's 3 methods with dispersion agree on the sign, and span 0.50 eV, or 57% of r²SCAN+rVV10's value. RPBE, without dispersion, has the same sign as r²SCAN+rVV10.", "zero_point_term_to_add_eV": {"r²SCAN+rVV10": -0.07}}, {"quantity": "reverse barrier", "definition": "The energy of the saddle less that of the path's end.", "eV": {"r²SCAN+rVV10": 1.57, "CCSD(T) on a cluster": null, "HSE06-D3(BJ)": 1.69, "rev-vdW-DF2": 1.32, "RPBE": 1.51, "ωB97M-V on a cluster": 1.98}, "agreement": "The slab's 3 methods with dispersion span 0.37 eV, or 24% of r²SCAN+rVV10's value.", "zero_point_term_to_add_eV": {"r²SCAN+rVV10": -0.01}}, {"quantity": "largest rise", "definition": "Each method's own largest rise from one state to a later one, between the reactants and the products, among the states that it calculated. In r²SCAN+rVV10 it's from the path's start to the saddle.", "eV": {"r²SCAN+rVV10": 1.07, "CCSD(T) on a cluster": null, "HSE06-D3(BJ)": 1.37, "rev-vdW-DF2": 0.87, "RPBE": 1.09, "ωB97M-V on a cluster": 1.46}, "agreement": "The slab's 3 methods with dispersion span 0.50 eV, or 47% of r²SCAN+rVV10's value.", "zero_point_term_to_add_eV": {"r²SCAN+rVV10": -0.08}}, {"quantity": "adsorption energy", "definition": "The energy of the path's start less that of the reactants apart. It's negative where the gas binds, before it reacts. Only places near the reacting sites were searched.", "eV": {"r²SCAN+rVV10": -0.2, "CCSD(T) on a cluster": -0.17, "HSE06-D3(BJ)": -0.19, "rev-vdW-DF2": -0.19, "RPBE": 0.08, "ωB97M-V on a cluster": -0.17}, "agreement": "The slab's 3 methods with dispersion agree on the sign, and span 0.01 eV, or 5% of r²SCAN+rVV10's value. RPBE, without dispersion, has the opposite sign to r²SCAN+rVV10.", "zero_point_term_to_add_eV": {"r²SCAN+rVV10": 0.01}}, {"quantity": "reaction energy", "definition": "The energy of the products apart less that of the reactants apart. It's negative where the step releases energy. The surface after was relaxed from this path's end, and may not be in its lowest form.", "eV": {"r²SCAN+rVV10": -0.52, "CCSD(T) on a cluster": -0.58, "HSE06-D3(BJ)": -0.34, "rev-vdW-DF2": -0.48, "RPBE": -0.47, "ωB97M-V on a cluster": -0.52}, "agreement": "The slab's 3 methods with dispersion agree on the sign, and span 0.18 eV, or 35% of r²SCAN+rVV10's value. RPBE, without dispersion, has the same sign as r²SCAN+rVV10.", "zero_point_term_to_add_eV": {"r²SCAN+rVV10": -0.08}}, {"quantity": "reaction energy before anything leaves", "definition": "The energy of the path's end less that of the reactants apart.", "eV": {"r²SCAN+rVV10": -0.7, "CCSD(T) on a cluster": -0.75, "HSE06-D3(BJ)": -0.51, "rev-vdW-DF2": -0.65, "RPBE": -0.42, "ωB97M-V on a cluster": -0.69}, "agreement": "The slab's 3 methods with dispersion agree on the sign, and span 0.19 eV, or 27% of r²SCAN+rVV10's value. RPBE, without dispersion, has the same sign as r²SCAN+rVV10.", "zero_point_term_to_add_eV": {"r²SCAN+rVV10": -0.06}}, {"quantity": "desorption energy of what leaves", "definition": "The energy of the products apart less that of the path's end. It includes the surface's relaxation afterwards, and no barrier to it was searched for.", "eV": {"r²SCAN+rVV10": 0.18, "CCSD(T) on a cluster": 0.17, "HSE06-D3(BJ)": 0.17, "rev-vdW-DF2": 0.17, "RPBE": -0.05, "ωB97M-V on a cluster": 0.17}, "agreement": "The slab's 3 methods with dispersion agree on the sign, and span 0.01 eV, or 6% of r²SCAN+rVV10's value. RPBE, without dispersion, has the opposite sign to r²SCAN+rVV10.", "zero_point_term_to_add_eV": {"r²SCAN+rVV10": -0.02}}], "rate_constants": {"about": "log₁₀ of rates in s⁻¹ over one saddle at one site, by harmonic transition-state theory. Each takes its method's energies, and r²SCAN+rVV10's quantum vibrations of the atoms that the zero-point terms cover, with those under 50 cm⁻¹ raised to that. The spread is that of the methods with dispersion. It isn't the whole error, since tunnelling, other paths, anharmonic motion and the other atoms' entropy are left out. None is given where a barrier is too low for the theory, or from a molecule that the method binds by under 3kT. They haven't been checked against measurements, and aren't rates of growth or etching.", "tables": [{"of": "From the gas over the saddle. It's for a free site and an ideal gas at 1 Torr, and holds while adsorbed molecules mostly desorb again. None is given where they would mostly fill the site.", "rates": [{"celsius": 25, "log10_per_second": {"r²SCAN+rVV10": -12.0, "HSE06-D3(BJ)": -17.1, "rev-vdW-DF2": -8.7, "RPBE": -15.7, "ωB97M-V on a cluster": -19.1}, "spread_in_decades": 10.4}, {"celsius": 250, "log10_per_second": {"r²SCAN+rVV10": -5.6, "HSE06-D3(BJ)": -8.5, "rev-vdW-DF2": -3.7, "RPBE": -7.7, "ωB97M-V on a cluster": -9.6}, "spread_in_decades": 5.9}, {"celsius": 600, "log10_per_second": {"r²SCAN+rVV10": -1.9, "HSE06-D3(BJ)": -3.7, "rev-vdW-DF2": -0.8, "RPBE": -3.2, "ωB97M-V on a cluster": -4.4}, "spread_in_decades": 3.6}]}, {"of": "From the path's start over the saddle. The molecule can desorb instead, so this doesn't rank gases by how readily they react.", "rates": [{"celsius": 25, "log10_per_second": {"r²SCAN+rVV10": -4.2, "HSE06-D3(BJ)": -9.3, "rev-vdW-DF2": -0.8, "RPBE": null, "ωB97M-V on a cluster": -10.8}, "spread_in_decades": 10.0}, {"celsius": 250, "log10_per_second": {"r²SCAN+rVV10": 3.2, "HSE06-D3(BJ)": 0.3, "rev-vdW-DF2": 5.1, "RPBE": null, "ωB97M-V on a cluster": -0.6}, "spread_in_decades": 5.7}]}, {"of": "Backwards from the path's end over the saddle. The molecule can desorb instead, so this doesn't rank gases by how readily they react.", "rates": [{"celsius": 25, "log10_per_second": {"r²SCAN+rVV10": -14.4, "HSE06-D3(BJ)": -16.4, "rev-vdW-DF2": -10.2, "RPBE": null, "ωB97M-V on a cluster": -21.3}, "spread_in_decades": 11.1}, {"celsius": 250, "log10_per_second": {"r²SCAN+rVV10": -3.0, "HSE06-D3(BJ)": -4.2, "rev-vdW-DF2": -0.6, "RPBE": null, "ωB97M-V on a cluster": -6.9}, "spread_in_decades": 6.3}]}]}, "notes": ["A separate search over sites and conformers found no product of this equation alone that lies more than 0.05 eV below this path's.", "CCSD(T) on a cluster gave no energy for the saddle. Its T₁ diagnostic of 0.049 is too large for one reference to be trusted."], "states": {"about": "All of these are r²SCAN+rVV10's, unless a key names another method. An atom's number is its place in the cell, and a bonded neighbour is any atom within about 1.3 times the sum of the covalent radii, which at a saddle can be a mere contact. Energies count from the surface before the step, with any arriving gas far away. An imaginary wavenumber is from DFT's curvature along a direction that the optimiser's model gave, so its size is roughly a lower limit. Stiff vibrations are the harmonic ones above 1300 cm⁻¹, of the atoms around the reacting bonds alone. An atom's moment is that within its Voronoi cell. A slab's gap and edges are those of the whole thin slab at its k-points, surface states and underside included, so they aren't the material's own. Those points omit Γ, so they can overstate even the slab's gap, and serve only to compare states. Where a molecule has no bound empty level, its LUMO is a state of its box. The dipole is the whole cell's, and is positive where its positive end is on top. Bader's charges are left out where their basins were doubtful, and on a slab with covalent bonds between like atoms, where their signs can mislead. Hirshfeld's are on another scale, and are usually several times smaller. ", "in_order": [{"state": "the surface before the step", "is": "a minimum", "bonded_neighbours_Å": {"Si46": "Si37 2.33, Si45 2.33, Si43 2.33"}, "hirshfeld_charges_e": {"Si46": 0.02}, "moments_muB": {"cell": 1.0, "Si46": 0.67}, "gap_eV": {"r²SCAN+rVV10": 1.11, "HSE06-D3(BJ)": 1.5}, "band_edges_from_the_vacuum_eV": {"r²SCAN+rVV10": {"highest_filled": -5.06, "lowest_empty": -3.95}, "HSE06-D3(BJ)": {"highest_filled": -5.3, "lowest_empty": -3.79}}, "dipole_e_Å": 0.0}, {"state": "the arriving gas", "is": "a molecule of COF₂", "lengths_Å": {"F74–C72": 1.32}, "stiff_vibrations_per_cm": [1967], "bonded_neighbours_Å": {"C72": "O73 1.17, F74 1.32, F75 1.32", "F74": "C72 1.32"}, "hirshfeld_charges_e": {"C72": 0.34, "F74": -0.06}, "homo_lumo_gap_eV": {"r²SCAN+rVV10": 7.49, "HSE06-D3(BJ)": 9.05}}, {"state": "the path's start", "is": "a minimum", "energy_eV": -0.2, "lengths_Å": {"Si46–F74": 3.63, "F74–C72": 1.32}, "stiff_vibrations_per_cm": [1949], "bonded_neighbours_Å": {"Si46": "Si45 2.32, Si37 2.33, Si43 2.33", "C72": "O73 1.17, F74 1.32, F75 1.32", "F74": "C72 1.32"}, "hirshfeld_charges_e": {"Si46": 0.0, "C72": 0.32, "F74": -0.06}, "moments_muB": {"cell": 1.0, "Si46": 0.61}, "gap_eV": {"r²SCAN+rVV10": 1.04, "HSE06-D3(BJ)": 1.44}, "dipole_e_Å": 0.01}, {"state": "the saddle", "is": "a saddle", "energy_eV": 0.87, "lengths_Å": {"Si46–F74": 2.1, "F74–C72": 1.53}, "angles_deg": {"C72–F74–Si46": 133}, "imaginary_wavenumber_per_cm": 640, "stiff_vibrations_per_cm": [1845], "bonded_neighbours_Å": {"Si46": "F74 2.10, Si45 2.32, Si43 2.32, Si37 2.32", "C72": "O73 1.18, F75 1.33, F74 1.53", "F74": "C72 1.53, Si46 2.10"}, "hirshfeld_charges_e": {"Si46": 0.09, "C72": 0.25, "F74": -0.09}, "moments_muB": {"cell": 1.0, "C72": 0.33, "Si46": 0.28}, "gap_eV": {"r²SCAN+rVV10": 0.72, "HSE06-D3(BJ)": 0.97}, "dipole_e_Å": -0.21}, {"state": "the path's end", "is": "a minimum", "energy_eV": -0.7, "lengths_Å": {"Si46–F74": 1.63, "F74–C72": 2.76}, "stiff_vibrations_per_cm": [1908], "bonded_neighbours_Å": {"Si46": "F74 1.63, Si45 2.34, Si43 2.35, Si37 2.35", "C72": "O73 1.17, F75 1.33", "F74": "Si46 1.63"}, "hirshfeld_charges_e": {"Si46": 0.17, "C72": 0.22, "F74": -0.2}, "moments_muB": {"cell": 1.0, "C72": 0.67, "O73": 0.17, "F75": 0.15}, "gap_eV": {"r²SCAN+rVV10": 1.3, "HSE06-D3(BJ)": 1.82}, "dipole_e_Å": -0.1}, {"state": "the surface after the step", "is": "a minimum", "lengths_Å": {"Si46–F74": 1.62}, "bonded_neighbours_Å": {"Si46": "F74 1.62, Si37 2.35, Si45 2.35, Si43 2.35", "F74": "Si46 1.62"}, "hirshfeld_charges_e": {"Si46": 0.17, "F74": -0.2}, "gap_eV": {"r²SCAN+rVV10": 1.42, "HSE06-D3(BJ)": 1.84}, "band_edges_from_the_vacuum_eV": {"r²SCAN+rVV10": {"highest_filled": -5.25, "lowest_empty": -3.83}, "HSE06-D3(BJ)": {"highest_filled": -5.5, "lowest_empty": -3.66}}, "dipole_e_Å": -0.13}, {"state": "the leaving gas", "is": "a molecule of COF", "stiff_vibrations_per_cm": [1919], "bonded_neighbours_Å": {"C72": "O73 1.17, F75 1.33"}, "hirshfeld_charges_e": {"C72": 0.22}, "moments_muB": {"molecule": 1.0, "C72": 0.67, "O73": 0.17, "F75": 0.15}, "homo_lumo_gap_eV": {"r²SCAN+rVV10": 2.95, "HSE06-D3(BJ)": 4.02}}]}, "structures": {"about": "Positions in Å of the reacting groups and the atoms that hold them, with the vacuum along +z. The minima and saddles are r²SCAN+rVV10's. The slab is periodic in its plane, so two bonded atoms may be printed a cell apart.", "the path's start": "Si37 5.78 5.55 13.77; Si43 1.91 5.56 13.77; Si45 3.84 2.20 13.76; Si46 3.84 4.43 14.41; C72 3.91 5.01 17.73; O73 3.43 6.08 17.64; F74 3.27 3.88 17.95; F75 5.20 4.73 17.68", "the saddle": "Si37 5.79 5.56 13.77; Si43 1.90 5.57 13.77; Si45 3.84 2.19 13.76; Si46 3.84 4.43 14.36; C72 4.24 5.33 17.55; O73 3.69 6.37 17.64; F74 3.83 4.34 16.46; F75 5.55 5.10 17.70", "the path's end": "Si37 5.77 5.55 13.77; Si43 1.92 5.55 13.76; Si45 3.84 2.21 13.76; Si46 3.84 4.43 14.49; C72 4.54 5.97 18.29; O73 3.95 6.94 17.99; F74 3.83 4.41 16.12; F75 5.77 5.63 17.92"}, "notes_on_the_results": {"doubts": ["Another proposed path, which might be lower, came to nothing in DFT. What was to leave only moved into another bond."]}, "run_times": ["search for the step's paths with the learned potential PET-MAD and D3(BJ) (75 atoms): 913 s on 16 vCPUs (AMD EPYC).", "starts for a second search with the learned potential PET-MAD and D3(BJ) (75 atoms): 250 s on 8 vCPUs (AMD EPYC).", "searches for saddles and their ends with a learned potential, and not DFT (75 atoms): 93 s on one shared H100.", "single points on a second search's paths with the learned potential PET-MAD and D3(BJ) (75 atoms): 33 s on 4 vCPUs (AMD EPYC).", "search for the lowest product with the learned potential PET-MAD and D3(BJ) (75 atoms): 70 s on 16 vCPUs (Intel Xeon).", "first guesses at the step's saddles with the learned potential PET-MAD and D3(BJ) (75 atoms): 217 s on 16 vCPUs (AMD EPYC).", "relaxations with a learned potential, and not DFT (72 atoms): 14 s on one shared H100.", "checks of the proposed structures with the learned potential PET-MAD and D3(BJ) (75 atoms): 26 s on 8 vCPUs (Intel Xeon).", "single points of a molecule or a capped cluster in HSE06-D3(BJ), ωB97M-V, r²SCAN+rVV10, in a triple-zeta basis, in PySCF, 7 runs (3 to 17 atoms): 21 to 378 s each on 8 vCPUs (AMD EPYC, Intel Xeon).", "CCSD(T) of a molecule or a capped cluster in a triple-zeta basis, with MP2 in a quadruple-zeta one, in PySCF, 4 runs (13 to 17 atoms): 162 to 3,177 s each on 16 vCPUs (AMD EPYC, Intel Xeon).", "CCSD(T) of a molecule or a capped cluster in a triple-zeta basis, with MP2 in a quadruple-zeta one, in PySCF, 3 runs (3 to 14 atoms): 21 to 99 s each on 8 vCPUs (AMD EPYC, Intel Xeon)."]}